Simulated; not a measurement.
{"series": "Responses to fields and strains: ZrO2 with n Co on cation sites and n anion vacancies, in a cell of 32 formula units, stress-free", "what_changes": "the number n", "about": "These values are gathered from the members' own records, and the series may have further members that aren't given here. A pair of members is compared in the methods that have both. The methods disagree on it if two put it in opposite orders, each by more than any stated margin, and it's otherwise too close to tell if one is within that margin. Signs are counted likewise. A percentage is null where the mean size is within the margin. Agreement between methods doesn't show that they're right.", "quantities": [{"quantity": "the polar phase's mean static permittivity", "methods_and_checks": ["DFT, for one domain at 0 K, from structures that the learned potential PET-MAD proposed. Each functional has its own relaxations. Against measurements, the static permittivity of stress-free cells in r²SCAN+rVV10 had errors of −31 to +145% (8 values) in HfO2 and its alloys and −11 to +27% (6 values) in ZrO2 and its alloys."], "members": [{"member": "n = 0 (Zr32O64)", "r²SCAN+rVV10": 25.0, "r²SCAN": 25.8, "PBEsol": 26.4, "LDA": 24.5, "HSE06": 24.8}, {"member": "n = 1 (Zr31CoO63)", "note": "Its own record lists a doubt. In HSE06 the polar cell would deform if it were wholly free, so its permittivity is only that of a held cell. In LDA the polar phase's gap is under 0.6 eV, where a functional's error in the gap can weigh heavily on the responses.", "r²SCAN+rVV10": 25.0, "r²SCAN": 25.7, "PBEsol": 26.3, "LDA": 24.8}, {"member": "n = 2 (Zr30Co2O62)", "r²SCAN+rVV10": 24.9, "r²SCAN": 25.6, "PBEsol": 26.3, "HSE06": 24.5}, {"member": "n = 3 (Zr29Co3O61)", "note": "Its own record lists a doubt. In PBEsol the polar phase's gap is under 0.6 eV, where a functional's error in the gap can weigh heavily on the responses.", "r²SCAN+rVV10": 23.7, "r²SCAN": 24.2, "PBEsol": 25.1, "HSE06": 23.3}]}, {"quantity": "the polar phase's e33, in C/m²", "methods_and_checks": ["DFT, for one domain at 0 K, from structures that the learned potential PET-MAD proposed. Each functional has its own relaxations. Signs are for an axis along the polarisation, as counted from the fluorite structure. This quantity wasn't checked against measurements in HfO2 or ZrO2."], "members": [{"member": "n = 0 (Zr32O64)", "r²SCAN+rVV10": -1.66, "r²SCAN": -1.48, "PBEsol": -1.56, "LDA": -1.78, "HSE06": -1.41}, {"member": "n = 1 (Zr31CoO63)", "note": "Its own record lists a doubt. In HSE06 the polar cell would deform if it were wholly free. In LDA the polar phase's gap is under 0.6 eV, where a functional's error in the gap can weigh heavily on the responses.", "r²SCAN+rVV10": -1.52, "r²SCAN": -1.35, "PBEsol": -1.48, "LDA": -1.75}, {"member": "n = 2 (Zr30Co2O62)", "r²SCAN": -1.14, "PBEsol": -1.3, "HSE06": -1.05}, {"member": "n = 3 (Zr29Co3O61)", "note": "Its own record lists a doubt. In PBEsol the polar phase's gap is under 0.6 eV, where a functional's error in the gap can weigh heavily on the responses.", "r²SCAN": -0.65, "PBEsol": -0.74, "HSE06": -0.63}]}, {"quantity": "the polar phase's d33 with its plane clamped, in pm/V", "methods_and_checks": ["DFT, for one domain at 0 K, from structures that the learned potential PET-MAD proposed. Each functional has its own relaxations. Signs are for an axis along the polarisation, as counted from the fluorite structure. This quantity wasn't checked against measurements in HfO2 or ZrO2."], "members": [{"member": "n = 0 (Zr32O64)", "r²SCAN+rVV10": -4.43, "r²SCAN": -3.9, "PBEsol": -4.29, "LDA": -4.76, "HSE06": -3.56}, {"member": "n = 1 (Zr31CoO63)", "note": "Its own record lists a doubt. In HSE06 the polar cell would deform if it were wholly free. In LDA the polar phase's gap is under 0.6 eV, where a functional's error in the gap can weigh heavily on the responses.", "r²SCAN+rVV10": -4.14, "r²SCAN": -3.63, "PBEsol": -4.2, "LDA": -4.83}, {"member": "n = 2 (Zr30Co2O62)", "r²SCAN": -3.12, "PBEsol": -3.72, "HSE06": -2.77}, {"member": "n = 3 (Zr29Co3O61)", "note": "Its own record lists a doubt. In PBEsol the polar phase's gap is under 0.6 eV, where a functional's error in the gap can weigh heavily on the responses.", "r²SCAN": -1.79, "PBEsol": -2.08, "HSE06": -1.68}]}, {"quantity": "the tetragonal phase's mean static permittivity", "methods_and_checks": ["DFT, for one domain at 0 K, from structures that the learned potential PET-MAD proposed. Each functional has its own relaxations. Against measurements, the static permittivity of stress-free cells in r²SCAN+rVV10 had errors of −31 to +145% (8 values) in HfO2 and its alloys and −11 to +27% (6 values) in ZrO2 and its alloys."], "members": [{"member": "n = 0 (Zr32O64)", "r²SCAN+rVV10": 48.7, "r²SCAN": 56.8, "PBEsol": 51.5, "LDA": 40.2, "HSE06": 52.3}, {"member": "n = 1 (Zr31CoO63)", "r²SCAN+rVV10": 47.6, "r²SCAN": 55.9, "PBEsol": 50.3, "LDA": 39.3, "HSE06": 52.4}, {"member": "n = 2 (Zr30Co2O62)", "r²SCAN+rVV10": 40.3, "r²SCAN": 43.5, "PBEsol": 44.6, "LDA": 37.5, "HSE06": 41.7}, {"member": "n = 3 (Zr29Co3O61)", "note": "In r²SCAN, PBEsol and HSE06 the tetragonal cell has distorted with the cell's own period, and only 72 to 77% of the Hf and Zr that could have eight bonds keep them. That can halve its permittivity. The other methods are in a less distorted form.", "r²SCAN+rVV10": 32.8, "r²SCAN": 34.9, "HSE06": 33.5}], "agreement": {"margin": 0.4, "all methods": {"on_each_member's_sign": {"agree": 4, "disagree": 0}, "on_each_pair's_order": {"agree": 5, "disagree": 0, "too_close_to_tell": 1}}, "r²SCAN against r²SCAN+rVV10": {"on_each_member's_sign": {"agree": 4, "disagree": 0}, "on_each_pair's_order": {"agree": 6, "disagree": 0}, "mean_difference": 5.42, "mean_absolute_difference_as_percent_of_the_mean_size": 12.8, "mean_absolute_difference_in_changes_between_members_as_percent_of_their_mean_size": 42.7}, "HSE06 against r²SCAN+rVV10": {"on_each_member's_sign": {"agree": 4, "disagree": 0}, "on_each_pair's_order": {"agree": 5, "disagree": 0, "too_close_to_tell": 1}, "mean_difference": 2.62, "mean_absolute_difference_as_percent_of_the_mean_size": 6.2, "mean_absolute_difference_in_changes_between_members_as_percent_of_their_mean_size": 26.4}, "PBEsol against r²SCAN+rVV10": {"on_each_member's_sign": {"agree": 3, "disagree": 0}, "on_each_pair's_order": {"agree": 3, "disagree": 0}, "mean_difference": 3.27, "mean_absolute_difference_as_percent_of_the_mean_size": 7.2, "mean_absolute_difference_in_changes_between_members_as_percent_of_their_mean_size": 19.0}, "LDA against r²SCAN+rVV10": {"on_each_member's_sign": {"agree": 3, "disagree": 0}, "on_each_pair's_order": {"agree": 3, "disagree": 0}, "mean_difference": -6.53, "mean_absolute_difference_as_percent_of_the_mean_size": 14.3, "mean_absolute_difference_in_changes_between_members_as_percent_of_their_mean_size": 67.9}}}, {"quantity": "the monoclinic phase's mean static permittivity", "methods_and_checks": ["DFT, for one domain at 0 K, from structures that the learned potential PET-MAD proposed. Each functional has its own relaxations. Against measurements, the static permittivity of stress-free cells in r²SCAN+rVV10 had errors of −31 to +145% (8 values) in HfO2 and its alloys and −11 to +27% (6 values) in ZrO2 and its alloys."], "members": [{"member": "n = 0 (Zr32O64)", "r²SCAN+rVV10": 19.8, "r²SCAN": 20.1, "PBEsol": 20.6, "LDA": 19.5, "HSE06": 19.2}, {"member": "n = 1 (Zr31CoO63)", "note": "Its own record lists a doubt. In LDA the monoclinic phase's gap is under 0.6 eV, where a functional's error in the gap can weigh heavily on the responses.", "r²SCAN+rVV10": 19.5, "r²SCAN": 19.8, "PBEsol": 20.4, "LDA": 19.3, "HSE06": 19.0}, {"member": "n = 2 (Zr30Co2O62)", "note": "Its own record lists a doubt. In LDA the monoclinic phase's gap is under 0.6 eV, where a functional's error in the gap can weigh heavily on the responses.", "r²SCAN+rVV10": 19.2, "r²SCAN": 19.6, "PBEsol": 20.2, "LDA": 19.1, "HSE06": 18.8}, {"member": "n = 3 (Zr29Co3O61)", "r²SCAN+rVV10": 18.8, "r²SCAN": 19.1, "PBEsol": 19.7, "HSE06": 18.4}], "agreement": {"margin": 0.2, "all methods": {"on_each_member's_sign": {"agree": 4, "disagree": 0}, "on_each_pair's_order": {"agree": 4, "disagree": 0, "too_close_to_tell": 2}}, "r²SCAN against r²SCAN+rVV10": {"on_each_member's_sign": {"agree": 4, "disagree": 0}, "on_each_pair's_order": {"agree": 5, "disagree": 0, "too_close_to_tell": 1}, "mean_difference": 0.325, "mean_absolute_difference_as_percent_of_the_mean_size": 1.7, "mean_absolute_difference_in_changes_between_members_as_percent_of_their_mean_size": 9.1}, "PBEsol against r²SCAN+rVV10": {"on_each_member's_sign": {"agree": 4, "disagree": 0}, "on_each_pair's_order": {"agree": 4, "disagree": 0, "too_close_to_tell": 2}, "mean_difference": 0.9, "mean_absolute_difference_as_percent_of_the_mean_size": 4.7, "mean_absolute_difference_in_changes_between_members_as_percent_of_their_mean_size": 18.2}, "HSE06 against r²SCAN+rVV10": {"on_each_member's_sign": {"agree": 4, "disagree": 0}, "on_each_pair's_order": {"agree": 4, "disagree": 0, "too_close_to_tell": 2}, "mean_difference": -0.475, "mean_absolute_difference_as_percent_of_the_mean_size": 2.5, "mean_absolute_difference_in_changes_between_members_as_percent_of_their_mean_size": 21.2}, "LDA against r²SCAN+rVV10": {"on_each_member's_sign": {"agree": 3, "disagree": 0}, "on_each_pair's_order": {"agree": 1, "disagree": 0, "too_close_to_tell": 2}, "mean_difference": -0.2, "mean_absolute_difference_as_percent_of_the_mean_size": 1.0, "mean_absolute_difference_in_changes_between_members_as_percent_of_their_mean_size": 33.3}}}]}